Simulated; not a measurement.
{"formula": "C8H6Br2CdN4", "space_group": "Cmcm", "property": "surface energy and band edges", "of": {"face": "(0 0 1)", "termination": "Br, with CdC8N4H6 at 2.01 Å beneath it as cut"}, "method": {"name": "r²SCAN+rVV10 on a slab, with HSE06 for the band edges that are marked so", "program": "dft", "known_error": "In our tests on ten faces, ionisation energies were on average 0.4 eV off in HSE06 and 0.8 in r²SCAN, and up to 1.1 and 1.7 too low (MgO), and seven faces' affinities 0.3 and 0.4 eV off on average, and up to 0.9 and 1.2; the surface energy is untested."}, "notes": ["The band edges are the crystal's own, and leave out the face's states in the gap.", "Layers, chains or molecules can stay where the learned potential left them, with forces under the limit, so the outer atoms' moves are unsure.", "The cut isn't flat, but goes round some atoms.", "The cut breaks 2.9 Cd–Br (2.81 Å) bonds per nm², for the two new faces together.", "The slab is bare and stoichiometric. A learned potential (PET-OMat) chose its cut and starting positions, from which r²SCAN+rVV10 relaxed it, with its middle held. A reconstruction may have been missed.", "The remaining notes are on the crystal's structure and ground state.", "The gap in r²SCAN+rVV10 is typically 20 to 30% too narrow, by our tests."], "structure": {"cell": {"a": 11.702, "b": 11.861, "c": 7.804}, "sites": [["Cd", "4c", 0, 0.0101, 0.25], ["C", "8g", 0.0629, 0.4904, 0.25], ["C", "8g", 0.1264, 0.3916, 0.25], ["C", "8g", 0.1266, 0.5909, 0.25], ["C", "8g", 0.2446, 0.4008, 0.25], ["N", "8g", 0.2017, 0.9996, 0.25], ["N", "8g", 0.2398, 0.5955, 0.25], ["H", "8g", 0.0855, 0.6727, 0.25], ["H", "8g", 0.0886, 0.3084, 0.25], ["H", "8g", 0.2014, 0.8269, 0.25], ["Br", "8f", 0, 0.1651, 0.5079]], "relaxed_in": "r²SCAN+rVV10", "starting_structure": "a measured one from the Crystallography Open Database", "slab": {"atoms": 126, "thickness_A": 23.4, "surface_cell": {"a": 8.33, "b": 8.33, "gamma": 90.8}}}, "values": {"surface_energy_J_per_m2": 0.23, "ionisation_energy_eV": 7.16, "electron_affinity_eV": 5.16, "ionisation_energy_hse06_eV": 7.6, "electron_affinity_hse06_eV": 4.81, "gap_at_face_eV": 1.75, "filled_surface_states_above_valence_top_eV": 0.25, "tensile_surface_stress_averaged_over_directions_N_per_m": 0.2, "outer_atoms_move_out_from_slab_middle_A": {"Br": 0.12}}, "ground_state": {"method": "r²SCAN+rVV10", "program": "dft", "energy_above_hull_meV_per_atom": 310, "magnetic_order": "none"}, "notes_on_the_results": {"notes": ["Another cut of this face gives 0.24 J/m²."]}, "run_times": {"this_property": ["The learned potential PET-OMat, first guess at the structure, which DFT may not use (42 atoms): 12 s on 4 vCPUs (Intel Xeon).", "The learned potential PET-OMat, screening and relaxations of candidate slabs, 4 runs: from 3.9 min (at most 128 atoms, 1 face) to 17 min (at most 128 atoms, 10 faces) on 16 vCPUs, summing to 37 min.", "r²SCAN+rVV10 relaxation in a fixed cell, 8 runs (cell with vacuum): from 35 s (84 atoms, 6 k-points, 8 steps) to 6.6 min (252 atoms, 4 k-points, 14 steps) on 16 vCPUs, summing to 14 min.", "r²SCAN+rVV10 single point, 16 runs: from 7 s (84 atoms, 4 k-points, cell with vacuum) to 1.9 min (252 atoms, 4 k-points, cell with vacuum) on 16 vCPUs, summing to 7.3 min.", "r²SCAN+rVV10 single point with band energies, 5 runs: from 7 s (42 atoms, 3×3×3 k-mesh, bands at 1 k-point) to 3.3 min (252 atoms, 4 k-points, bands at 12 k-points, cell with vacuum) on 16 vCPUs (Intel Xeon), summing to 7.1 min.", "HSE06 single point with band energies (42 atoms, 3×3×3 k-mesh, bands at 1 k-point): 35 s on 16 vCPUs (AMD EPYC).", "HSE06 single point, 4 runs (cell with vacuum): from 37 s to 2.0 min (both of those: 84 atoms, 4 k-points) on 16 vCPUs, summing to 6.1 min.", "Together these used 19 vCPU-hours.", "These runs were for 4 cuts of its faces together."]}}